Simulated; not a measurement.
{"formula": "Ta4CTe5", "space_group": "C2/m", "property": "orbital make-up of the electronic states", "method": {"name": "r²SCAN, with Löwdin's projections of the states", "program": "our DFT code", "known_error": "In our tests on 61 crystals, our DFT code and VASP agreed within 0.05 eV on a centre and 1 point on a share nine times in ten, but another choice of orbitals often changes a share by 10 to 60% of itself, and typically moves a centre by 0.1 eV, or by 0.3 for an early metal's d and 0.7 for a metal's p."}, "notes": ["Our DFT code projects the states on free atoms' orbitals, made orthogonal by Löwdin's method, and our own script averages over energy, so counts and shares are approximate.", "A shell's centre is the mean energy of the middle 80% of its filled states, over all its element's atoms, and its marks are the means around their 10% and 90% points. Its count includes its share of the bonds, so a formally empty shell has one too.", "Energies are from the Fermi level, and states are counted down to −17 eV. A shell may have gaps between its marks, so its centre is a mean and needn't be a level. Weight in a distant band can pull a mark far out, and the centre too.", "Densities of states are of both spins, and are converged to about 5%, except beside narrow peaks and in dips. Those at the Fermi level are averaged over about 0.1 eV, so beside a steep edge they take in its tail.", "The rest of the states lies in shells that aren't named, such as most elements' outer s, or in no orbital, as between the atoms. Most metals' empty p shells aren't projected on, so their neighbours' counts and shares take in part of that weight.", "These states are calculated without spin–orbit coupling, which would split Ta 5d and Te 5p."], "values": {"filled_shells": {"Ta 5d": {"electrons_per_atom": 4.0, "centre_eV": -3.29, "lower_mark_eV": null, "upper_mark_eV": -0.8}, "C 2p": {"electrons_per_atom": 3.3, "centre_eV": -5.25, "lower_mark_eV": -6.6, "upper_mark_eV": -3.5}, "Te 5s": {"electrons_per_atom": 1.8, "centre_eV": -11.7, "lower_mark_eV": -12.7, "upper_mark_eV": -7.5}, "Te 5p": {"electrons_per_atom": 4.3, "centre_eV": -3.34, "lower_mark_eV": -5.5, "upper_mark_eV": -1.1}}, "states_at_the_fermi_level_per_eV_per_atom": 0.32, "mean_states_per_eV_per_atom_in_ranges_from_the_fermi_level": {"−1.5 to 0 eV": 0.45, "−0.3 to 0 eV": 0.26, "0 to 0.3 eV": 0.46, "0 to 1.5 eV": 0.53}, "shares_at_the_fermi_level_percent": {"Ta 5d": 68, "Te 5p": 24, "C 2p": 1, "Te 5s": 1, "the rest": 5}, "states_at_the_fermi_level_per_eV_per_atom_of_its_element": {"Ta 5d": 0.55, "C 2p": 0.036, "Te 5s": 0.007, "Te 5p": 0.16}}, "structure": {"cell": {"a": 17.41, "b": 3.616, "c": 7.657, "beta": 103.08}, "sites": [["Ta", "4i", 0.1226, 0, 0.063], ["Ta", "4i", 0.4982, 0, 0.1838], ["C", "2a", 0, 0, 0], ["Te", "2c", 0, 0, 0.5], ["Te", "4i", 0.3339, 0, 0.1713], ["Te", "4i", 0.3405, 0, 0.6578]], "relaxed_in": "r²SCAN", "starting_structure": "a calculated one from the Alexandria database"}, "ground_state": {"method": "r²SCAN", "program": "our DFT code", "energy_above_hull_meV_per_atom": 60, "magnetic_order": "none"}, "notes_on_the_results": {"notes": ["Part of Ta 5d lies far down, among the s bands, which pull its lower mark down to −8.3 eV, so that isn't given as a value.", "Within 1.5 eV of the Fermi level the density of states, per eV and atom and averaged over about 0.1 eV, is highest (0.76) at the upper end of that range. Within 1.5 eV of the Fermi level it is lowest (0.26) at −0.20 eV."]}, "run_times": {"this_property": ["Our DFT code, r²SCAN single point with density of states (10 atoms, 500 k-points, 3,249-point k-mesh for the density of states): 85 s on 16 vCPUs (AMD EPYC)."]}}